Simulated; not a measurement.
{"material": "amorphous SiO₂/largely crystalline HfO₂ with an oxide layer of 75% Ta and 25% Cs", "family": "dipole layers between amorphous silica and largely crystalline hafnia", "design": {"dopant": "Ta", "codopant": "Cs", "share": 25}, "added_cations_1e14_per_cm2": {"Cs": 1.81, "Ta": 5.44}, "method": "Learned potentials made this structure. NEP89 quenched the two films, and PET-MAD relaxed them, and then, with every mass set to 25 u, melted the middle of the stack at 5000 K, held it at 3200 K for 4.5 ps, cooled it to 1400 K in 9 ps and then to 100 K, and relaxed it. r²SCAN at 500 eV (PAW, Γ point, dipole correction) then relaxed it for up to 12 steps, towards 0.12 eV/Å. Atoms tagged 0 stayed where the potentials put them, and those tagged 2 moved as one body. The undoped stacks' and crystalline oxides' values were calculated beforehand in the DFT code, with the same PAW files. A threshold shift is the vacuum step of a blank, which is the same stack with a layer of HfO₂, less this stack's.", "check_against_measurements": "This method missed its check: for six elements, differences between mean shifts were 0.32 V off, where 0.25 was allowed and predicting no change gives 0.44. That supports a large change's direction, and not its size. The other quantities are unchecked. No measured shift was compared for Cs.", "limits": "There is no silicon channel, gate metal or fixed charge, and the layer was put at the interface by hand. The potentials have no explicit long-range electrostatics. PET-MAD's energies favour large dipoles more than r²SCAN's do, so it probably exaggerates differences between layers. The slab's free faces can set its gap. The melt's height is fixed by an assumed volume for each oxide, which the added thickness mostly repeats.", "note": "This is one small glass. Its step scatters from glass to glass by 0.6 to 1.2 V, depending on the layer, so only the mean of many is a prediction. A state's shares are as the DFT code divides it among the atoms, and another division would give other shares.", "zero_of_the_shifts": "The blank only adds HfO₂ to HfO₂, which should shift nothing, yet its vacuum step lies 0.26 ± 0.05 V from that of the stack with no layer, for an unknown cause. So the zero of these shifts is unsure by about that much, and those from the blank were mostly more negative than the measured ones.", "threshold_shift_of_all_cells_V": {"mean": -0.837, "standard_error": 0.093, "cells": 128, "mean_from_the_stack_with_no_layer": -0.572}, "r2SCAN": {"vacuum_step_hafnia_less_silica_eV": 0.152, "slab_gap_eV": 3.243, "highest_filled_state_shares": {"O": 0.94, "Si": 0.0, "Hf": 0.06, "Ta": 0.0, "Cs": 0.0}, "lowest_empty_state_shares": {"O": 0.58, "Si": 0.39, "Hf": 0.0, "Ta": 0.03, "Cs": 0.0}, "threshold_shift_V": -1.243, "largest_force_left_eV_per_angstrom": 1.158, "dopants": {"Cs": {"effective_coordination_number": 9.37, "oxygen_bond_angstrom": 3.194, "share_of_its_oxygens_on_Si": 0.35, "share_of_its_oxygens_on_Hf": 0.6}, "Ta": {"effective_coordination_number": 4.86, "oxygen_bond_angstrom": 1.935, "share_of_its_oxygens_on_Si": 0.3, "share_of_its_oxygens_on_Hf": 0.52}}, "Si_O_Si_bridges": 42, "oxygens_on_one_Si": 11, "O_O_bonds": 0}, "structure_from_the_learned_potentials": {"cell_angstrom": [10.5, 10.5, 30.0], "elements": "O O O Si O O Si Si O O O O O O Si O O Si Si O O O Si O O Si Si Si Si O O O Si Si O O O O O O O O O Si O Si O O O O O O Si Si Si O Si O Si O Si O O Si O Si Si O O O O O O O Hf Hf O O O Hf O O O Hf O Hf Hf O O O O Hf O Hf O O Hf O Hf O Hf O O Hf O Hf O O O O O O Hf O O O O Hf Hf Hf O O O O O Hf O Hf O O O Hf Hf Hf O O Hf O Hf O O O O O O O O O O Ta O O O Cs Ta Ta Ta O O Ta O O O O O Cs Ta O", "tags": "010101000100110001111001111100000010100001110011001100111000000011110011212111122111122221111111211112222122122221112211222111121211211221221121111111111111111111111111", "positions_angstrom": [[1.491, 1.993, 8.817], [4.029, 2.611, 10.357], [9.067, 2.102, 5.311], [5.154, 10.026, 14.098], [9.126, 8.83, 7.468], [1.885, 5.474, 13.312], [10.117, 4.784, 8.192], [3.852, 3.66, 6.48], [1.049, 8.034, 7.535], [6.746, 7.483, 10.49], [8.272, 7.332, 5.468], [5.706, 0.946, 8.038], [7.533, 1.964, 9.924], [0.64, 10.033, 8.828], [5.2, 6.271, 7.094], [8.322, 10.027, 5.273], [3.523, 3.583, 8.04], [0.89, 0.796, 9.76], [0.672, 6.493, 13.111], [10.011, 5.856, 12.2], [8.3, 9.077, 11.855], [2.605, 4.09, 5.567], [10.39, 8.672, 8.471], [1.882, 0.277, 10.951], [7.689, 5.25, 11.119], [8.728, 1.942, 11.055], [7.819, 10.207, 12.912], [9.238, 4.88, 11.192], [1.323, 4.971, 5.942], [8.034, 4.657, 5.664], [4.728, 7.453, 6.088], [4.507, 6.543, 8.542], [7.152, 0.854, 8.789], [3.943, 8.838, 6.384], [3.281, 8.188, 10.571], [4.949, 4.838, 6.39], [10.025, 4.865, 9.77], [9.481, 3.463, 7.488], [6.614, 1.457, 5.592], [8.233, 0.871, 7.57], [0.058, 4.29, 5.202], [7.307, 9.874, 9.513], [0.119, 6.821, 14.6], [3.774, 7.846, 9.16], [1.112, 4.947, 7.57], [1.286, 8.006, 5.922], [9.988, 1.225, 10.378], [3.799, 3.812, 12.775], [4.82, 10.1, 5.957], [6.773, 6.34, 7.355], [9.226, 3.342, 11.671], [9.473, 8.156, 9.766], [9.26, 3.594, 5.871], [5.319, 1.043, 6.447], [2.771, 3.05, 9.348], [5.086, 5.244, 10.971], [3.931, 4.076, 11.213], [9.29, 6.03, 7.553], [9.034, 8.709, 5.844], [0.013, 8.662, 5.194], [8.076, 6.075, 6.471], [2.578, 8.879, 5.534], [1.52, 6.485, 5.445], [8.101, 0.973, 5.947], [6.204, 10.375, 12.921], [6.384, 6.153, 11.471], [7.951, 8.612, 10.343], [6.244, 6.542, 13.028], [3.565, 8.89, 7.963], [4.25, 2.17, 6.051], [5.624, 8.728, 14.898], [8.311, 1.154, 12.378], [6.871, 5.329, 24.099], [6.861, 10.204, 20.568], [4.159, 5.566, 24.199], [3.799, 9.284, 20.057], [8.094, 9.398, 18.352], [0.924, 2.202, 19.173], [4.93, 5.213, 18.788], [4.276, 1.663, 24.239], [8.183, 0.214, 24.241], [7.15, 0.473, 16.691], [7.247, 4.109, 20.917], [8.569, 9.007, 20.264], [2.967, 2.768, 17.772], [6.941, 7.256, 23.413], [1.377, 3.522, 22.63], [5.238, 7.279, 24.632], [10.457, 3.446, 24.218], [9.886, 10.468, 20.073], [2.288, 8.658, 19.003], [0.906, 3.768, 17.807], [5.405, 8.85, 18.512], [8.567, 9.7, 16.372], [8.325, 1.443, 21.883], [4.172, 3.43, 15.323], [9.534, 9.037, 24.034], [8.171, 7.754, 16.119], [3.611, 5.268, 20.341], [2.085, 6.574, 21.051], [9.554, 1.893, 20.176], [8.0, 8.014, 24.806], [8.286, 6.139, 22.268], [9.15, 5.066, 23.793], [5.666, 1.913, 22.806], [2.957, 2.064, 19.736], [2.69, 2.073, 23.157], [4.87, 5.353, 22.384], [2.383, 0.48, 20.747], [2.305, 4.979, 23.636], [2.954, 10.455, 24.398], [8.458, 8.97, 22.324], [6.361, 3.835, 22.651], [5.659, 2.352, 17.569], [3.289, 9.238, 22.084], [2.365, 3.707, 20.905], [10.233, 6.726, 24.279], [4.149, 8.893, 23.868], [6.595, 6.958, 15.028], [6.488, 0.281, 18.592], [4.607, 3.614, 24.713], [5.467, 10.474, 24.359], [7.994, 3.253, 23.697], [7.7, 1.981, 19.166], [9.901, 7.29, 20.222], [8.657, 5.583, 20.284], [4.704, 3.271, 20.267], [9.361, 1.758, 23.576], [9.798, 4.072, 19.598], [0.182, 0.308, 24.186], [4.454, 7.204, 20.069], [6.351, 3.625, 19.091], [6.803, 0.073, 22.733], [1.118, 7.103, 19.202], [8.059, 5.564, 15.069], [2.852, 7.306, 24.094], [1.663, 0.177, 22.665], [0.312, 2.252, 16.479], [1.269, 6.784, 22.887], [5.774, 8.727, 22.465], [0.305, 1.841, 22.01], [0.009, 5.07, 22.214], [0.811, 8.753, 23.002], [4.428, 0.594, 19.172], [3.783, 9.598, 13.25], [2.49, 4.365, 10.344], [0.048, 7.2, 17.467], [1.841, 4.545, 15.954], [7.291, 7.296, 19.978], [4.189, 2.0, 16.463], [7.408, 5.305, 18.594], [8.406, 9.945, 14.354], [5.687, 6.682, 16.757], [7.732, 2.781, 14.954], [9.55, 6.278, 16.075], [1.081, 0.936, 15.462], [2.534, 3.973, 14.331], [2.04, 5.356, 18.753], [1.25, 7.869, 12.449], [5.889, 6.952, 18.686], [0.008, 10.083, 16.172], [9.815, 4.665, 16.912], [1.584, 2.412, 14.126], [4.905, 0.798, 15.066], [2.694, 0.632, 16.285], [2.831, 7.916, 16.089], [2.159, 9.518, 12.35], [1.223, 10.341, 13.662]]}, "structure_after_r2SCAN": {"cell_angstrom": [10.5, 10.5, 30.0], "elements": "O O O Si O O Si Si O O O O O O Si O O Si Si O O O Si O O Si Si Si Si O O O Si Si O O O O O O O O O Si O Si O O O O O O Si Si Si O Si O Si O Si O O Si O Si Si O O O O O O O Hf Hf O O O Hf O O O Hf O Hf Hf O O O O Hf O Hf O O Hf O Hf O Hf O O Hf O Hf O O O O O O Hf O O O O Hf Hf Hf O O O O O Hf O Hf O O O Hf Hf Hf O O Hf O Hf O O O O O O O O O O Ta O O O Cs Ta Ta Ta O O Ta O O O O O Cs Ta O", "tags": "010101000100110001111001111100000010100001110011001100111000000011110011212111122111122221111111211112222122122221112211222111121211211221221121111111111111111111111111", "positions_angstrom": [[1.491, 1.993, 8.817], [3.796, 2.728, 10.497], [9.067, 2.102, 5.311], [5.094, 9.587, 13.987], [9.126, 8.83, 7.468], [0.78, 4.642, 12.624], [10.117, 4.784, 8.192], [3.852, 3.66, 6.48], [1.049, 8.034, 7.535], [6.714, 7.515, 10.394], [8.272, 7.332, 5.468], [5.706, 0.946, 8.038], [7.518, 1.986, 9.883], [0.517, 10.108, 8.774], [5.2, 6.271, 7.094], [8.322, 10.027, 5.273], [3.523, 3.583, 8.04], [0.867, 0.79, 9.794], [0.323, 6.227, 12.685], [9.39, 6.192, 11.879], [8.335, 9.032, 11.831], [2.605, 4.09, 5.567], [10.39, 8.672, 8.471], [1.797, 0.078, 10.929], [7.458, 5.111, 10.462], [8.67, 1.996, 11.06], [7.873, 10.156, 12.902], [8.968, 4.896, 10.994], [1.323, 4.971, 5.942], [8.034, 4.657, 5.664], [4.728, 7.453, 6.088], [4.507, 6.543, 8.542], [7.152, 0.854, 8.789], [3.943, 8.838, 6.384], [3.293, 8.152, 10.522], [4.949, 4.838, 6.39], [10.034, 4.764, 9.764], [9.481, 3.463, 7.488], [6.614, 1.457, 5.592], [8.233, 0.871, 7.57], [0.058, 4.29, 5.202], [7.335, 9.884, 9.516], [0.12, 6.635, 14.219], [3.766, 7.825, 9.118], [1.112, 4.947, 7.57], [1.286, 8.006, 5.922], [10.034, 1.397, 10.447], [3.372, 4.27, 12.75], [4.82, 10.1, 5.957], [6.773, 6.34, 7.355], [8.95, 3.447, 11.697], [9.491, 8.141, 9.75], [9.26, 3.594, 5.871], [5.319, 1.043, 6.447], [2.68, 3.116, 9.322], [4.894, 5.32, 10.825], [3.666, 4.283, 11.172], [9.29, 6.03, 7.553], [9.034, 8.709, 5.844], [0.013, 8.662, 5.194], [8.076, 6.075, 6.471], [2.578, 8.879, 5.534], [1.52, 6.485, 5.445], [8.101, 0.973, 5.947], [6.253, 10.153, 12.996], [6.328, 6.063, 11.167], [7.965, 8.599, 10.326], [6.394, 6.232, 12.756], [3.565, 8.89, 7.963], [4.25, 2.17, 6.051], [5.637, 8.243, 14.685], [8.203, 1.126, 12.301], [6.39, 4.499, 23.76], [6.356, 9.364, 20.217], [3.678, 4.736, 23.86], [3.415, 8.522, 19.783], [7.582, 8.469, 18.001], [0.438, 1.313, 18.865], [4.45, 4.457, 18.41], [3.795, 0.833, 23.9], [7.702, -0.616, 23.902], [6.838, -0.21, 16.466], [6.828, 3.243, 20.621], [8.073, 8.168, 19.934], [2.415, 2.222, 17.508], [6.46, 6.426, 23.074], [0.896, 2.692, 22.291], [4.757, 6.449, 24.293], [9.976, 2.616, 23.879], [9.392, 9.614, 19.695], [1.918, 7.968, 18.714], [0.316, 3.03, 17.733], [4.911, 8.055, 18.192], [8.379, 9.121, 16.227], [7.843, 0.584, 21.554], [3.384, 3.021, 15.028], [9.053, 8.206, 23.695], [8.283, 7.25, 15.492], [3.118, 4.507, 19.985], [1.604, 5.815, 20.709], [9.048, 1.03, 19.878], [7.519, 7.184, 24.467], [7.805, 5.309, 21.929], [8.668, 4.236, 23.454], [5.186, 1.083, 22.467], [2.483, 1.276, 19.406], [2.209, 1.242, 22.818], [4.389, 4.523, 22.045], [1.989, -0.294, 20.455], [1.824, 4.148, 23.297], [2.473, 9.625, 24.059], [7.978, 8.14, 21.985], [5.88, 3.004, 22.312], [5.146, 1.762, 17.189], [2.798, 8.41, 21.768], [1.836, 2.934, 20.53], [9.752, 5.896, 23.94], [3.668, 8.063, 23.529], [6.612, 6.441, 14.758], [6.004, -0.548, 18.233], [4.126, 2.783, 24.374], [4.986, 9.644, 24.02], [7.513, 2.423, 23.358], [7.177, 1.154, 18.858], [9.414, 6.461, 19.792], [8.211, 4.74, 19.993], [4.215, 2.527, 19.978], [8.88, 0.928, 23.237], [9.333, 3.132, 19.344], [-0.299, -0.522, 23.847], [4.0, 6.414, 19.754], [5.863, 2.822, 18.815], [6.322, -0.757, 22.394], [0.699, 6.451, 18.849], [8.116, 4.998, 14.734], [2.372, 6.476, 23.755], [1.182, -0.654, 22.326], [-0.148, 1.803, 16.129], [0.788, 5.954, 22.548], [5.293, 7.897, 22.126], [-0.181, 1.005, 21.673], [-0.482, 4.243, 21.858], [0.33, 7.922, 22.663], [3.985, -0.14, 18.795], [3.769, 9.16, 13.044], [2.346, 4.528, 10.143], [-0.138, 6.778, 17.067], [0.954, 4.453, 15.35], [6.797, 6.456, 19.732], [3.621, 1.565, 16.111], [6.937, 4.46, 18.357], [8.665, 10.052, 14.292], [5.638, 6.013, 16.432], [7.382, 2.342, 15.162], [9.678, 5.651, 15.676], [0.541, 0.38, 15.158], [1.785, 3.608, 13.918], [1.521, 4.656, 18.407], [1.34, 7.357, 12.043], [5.479, 6.143, 18.386], [-0.19, 9.588, 16.316], [9.403, 4.237, 16.969], [1.065, 1.932, 13.762], [4.591, 0.318, 14.917], [2.22, 0.189, 15.859], [2.711, 7.539, 15.84], [2.136, 9.104, 12.145], [1.062, 9.682, 13.502]]}, "run_times": ["melt and quench of 2 cells with the learned potential PET-MAD, 64 runs (168 atoms): 2,110 to 6,771 s each on 4 vCPUs (AMD EPYC, Intel Xeon).", "r²SCAN relaxation, 128 runs (168 atoms): 144 to 1,174 s each on 16 vCPUs (AMD EPYC, Intel Xeon).", "HSE06 single point, 4 runs (168 atoms): 467 to 1,101 s each on 16 vCPUs (AMD EPYC)."]}